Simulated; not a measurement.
{"formula": "Zn(IO3)2", "space_group": "P2_1", "property": "Seebeck coefficient against doping and temperature", "of": {"carriers": "electrons"}, "method": {"name": "Boltzmann equation at a constant relaxation time, on r²SCAN's bands with spin–orbit coupling", "program": "The DFT code and BoltzTraP2 26.3.1", "known_error": "In our only tests with gaps over 1 eV in r²SCAN, on three oxides and TiCoSb, whose gaps reach 2.2 eV, it fell short of all 14 measured coefficients, typically by a third. Our checks add no k-points between the lines that a note describes, so a value can occasionally be off by several times what they show, above all where many bands cross near an edge, as in a supercell."}, "notes": ["Each mass is that of one parabolic band with as many electrons and the same conductivity or Seebeck coefficient.", "The values without an axis are for grains of all orientations side by side. In so low a symmetry the axes are the conductivity's principal ones, which are found anew at each doping and temperature.", "While one sign of carrier conducts, the coefficient depends on how the relaxation time changes with energy, and not on its length. The second set of values has scattering in proportion to the density of states, which in doped crystals missed measurements by more, nearly always falling short, and sometimes had the wrong sign.", "The highest power factor is sought among the dopings of 10¹⁷ to 10²¹ per cm³ that give the coefficient the carriers' own sign, and leave the Fermi level within 0.5 eV of the gap.", "Doping only moves the Fermi level in the static crystal's bands, which is crude at 10²¹ per cm³. Phonon drag and polarons are left out, and whether the crystal can be so doped or so heated isn't calculated.", "The remaining notes are on the crystal's structure and ground state.", "The gap in r²SCAN is typically 20 to 30% too narrow, by our tests."], "values": {"net_doping_per_cm3": [1e+18, 1e+19, 1e+20, 1e+21], "seebeck_coefficient_microvolt_per_K": {"300 K": [-670, -472, -275, -92], "600 K": [-732, -534, -336, -139], "900 K": [-764, -566, -368, -170]}, "seebeck_coefficient_with_scattering_by_density_of_states_microvolt_per_K": {"300 K": [-632, -435, -243, -88], "600 K": [-713, -515, -317, -126], "900 K": [-747, -549, -351, -154]}, "seebeck_coefficient_by_axis_microvolt_per_K": {"best conducting": {"300 K": [-661, -463, -268, -88], "600 K": [-726, -528, -330, -135], "900 K": [-761, -562, -364, -168]}, "second": {"300 K": [-670, -472, -273, -105], "600 K": [-748, -549, -352, -154], "900 K": [-779, -581, -382, -183]}, "third": {"300 K": [-692, -494, -297, -85], "600 K": [-728, -529, -330, -130], "900 K": [-754, -555, -357, -157]}}, "conductivity_over_relaxation_time_1e18_per_ohm_m_s": {"300 K": [0.016, 0.16, 1.6, 14], "600 K": [0.014, 0.14, 1.4, 13], "900 K": [0.012, 0.12, 1.2, 11]}, "conductivity_over_relaxation_time_by_axis_1e18_per_ohm_m_s": {"best conducting": {"300 K": [0.025, 0.25, 2.5, 21], "600 K": [0.021, 0.21, 2.1, 19], "900 K": [0.018, 0.18, 1.8, 16]}, "second": {"300 K": [0.012, 0.12, 1.2, 11], "600 K": [0.011, 0.11, 1.1, 11], "900 K": [0.01, 0.1, 1.0, 9.7]}, "third": {"300 K": [0.01, 0.1, 1.0, 10], "600 K": [0.0099, 0.098, 0.98, 8.7], "900 K": [0.0083, 0.083, 0.82, 7.4]}}, "fermi_level_above_the_conduction_band_bottom_eV": {"300 K": [-0.14, -0.08, -0.01, 0.08], "600 K": [-0.33, -0.21, -0.09, 0.06], "900 K": [-0.53, -0.36, -0.17, 0.03]}, "conductivity_mass_in_electron_masses": {"300 K": [1.8, 1.8, 1.8, 2.0], "600 K": [2.0, 2.0, 2.1, 2.2], "900 K": [2.3, 2.3, 2.3, 2.5]}, "seebeck_mass_in_electron_masses": {"300 K": [3.9, 3.9, 3.9, 3.3], "600 K": [3.2, 3.2, 3.1, 2.7], "900 K": [2.7, 2.7, 2.7, 2.4]}, "highest_power_factor_over_relaxation_time_1e10_W_per_m_K2_s": {"300 K": 16, "600 K": 26, "900 K": 32}, "doping_at_that_power_factor_per_cm3": {"300 K": 4e+20, "600 K": 6e+20, "900 K": 8e+20}, "seebeck_coefficient_at_that_power_factor_microvolt_per_K": {"300 K": -165, "600 K": -181, "900 K": -186}, "gap_of_these_bands_eV": 3.65}, "structure": {"cell": {"a": 5.493, "b": 5.176, "c": 9.42, "beta": 90.47}, "sites": [["Zn", "2a", 0.2312, 0, 0.2449], ["I", "2a", 0.2629, 0.433, 0.5669], ["I", "2a", 0.2698, 0.9139, 0.8995], ["O", "2a", 0.0129, 0.769, 0.3751], ["O", "2a", 0.0929, 0.7167, 0.776], ["O", "2a", 0.1507, 0.7902, 0.066], ["O", "2a", 0.338, 0.2219, 0.419], ["O", "2a", 0.4465, 0.2318, 0.1036], ["O", "2a", 0.4704, 0.2828, 0.6948]], "relaxed_in": "r²SCAN", "starting_structure": "a calculated one from the Materials Project"}, "ground_state": {"method": "r²SCAN", "program": "dft", "energy_above_hull_meV_per_atom": 0, "magnetic_order": "none"}, "notes_on_the_results": {"notes": ["The bands have a gap of 3.65 eV, against a gap of 3.72 eV without spin–orbit coupling.", "Within 0.3 eV of their bottom, the conduction bands have minima at a point near k = (0, 0.42, 0) (2 valleys, in one spin–orbit branch), at a point near k = (0.47, 0.11, 0) (one valley, in one spin–orbit branch, 0.01 eV higher), at a point near k = (0.38, 0, 0) (2 valleys, in one spin–orbit branch, 0.03 eV higher), at a point near k = (0, 0.38, 0.5) (2 valleys, in one spin–orbit branch, 0.25 eV higher) and further off at other points. Here k is in the reciprocal axes of the conventional cell. Valleys with a barrier of under 15 meV between them count as one. Where the coupling parts the spins, a valley that is named for a point may lie beside it. Where two bands cross, the interpolation can make the crossing look like a valley.", "The sums count the calculated bands' states within 1.2 eV of the band edges, with BoltzTraP2's limit on the Fermi function's argument (fd._FD_XMAX) set to 60. For the second set, our script finds the mean squared velocity at each energy in bins of 0.005 meV, on up to eight randomly shifted k-meshes.", "BoltzTraP2 interpolated the bands from 945 k-points that symmetry leaves distinct, and misses further points near the edges by about 1 meV. The crystal's lattice planes lie up to 9.4 Å apart, so each k-point near a band edge was put on a line of 12 across the zone, at right angles to those planes. As a check, the sums were repeated with lines of half as many, and with a Fourier series that is smoother from one line to the next, each time with other random shifts. That changes the given tables of Seebeck coefficients and conductivities by 2% or less, with a coefficient's size taken as at least 86 μV/K and at most 500."]}, "run_times": {"this_property": ["r²SCAN+SOC single point with band energies, 4 runs (18 atoms, 36 k-points): from 60 s (bands at 48 k-points) to 2.4 min (bands at 137 k-points) on 16 vCPUs (Intel Xeon), summing to 7.3 min.", "r²SCAN+SOC single point with band energies, 3 runs (18 atoms, 36 k-points): from 2.2 min (bands at 185 k-points) to 5.0 min (bands at 186 k-points) on 16 vCPUs (Intel Xeon), summing to 10 min.", "BoltzTraP2, band interpolation and Boltzmann transport, 3 runs (18 atoms, 32 bands): from 50 s (945 irreducible k-points) to 51 s (588 irreducible k-points) on 4 vCPUs (AMD EPYC), summing to 2.5 min.", "BoltzTraP2, band interpolation and search for valleys (18 atoms, 32 bands, 394 irreducible k-points): 4 s on 4 vCPUs (AMD EPYC).", "Together these used 4.9 vCPU-hours."]}}